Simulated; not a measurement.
{"material": "amorphous Al₀.₈Sm₀.₂O₁.₅ on 4H-SiC", "family": "amorphous insulators on GaN and silicon carbide", "design": {"channel": "4H-SiC", "host": "Al", "guest": "Sm", "share": 0.2, "nitrogen": 0}, "what": "one cell of amorphous Al₀.₈Sm₀.₂O₁.₅", "formula": "Al37Sm9O69", "method": "Quenched from the melt with the learned potential PET-MAD, which also gave the vibrations, and relaxed with its cell in r²SCAN (our DFT code). The gap with vibrations is from one snapshot, so its difference from the gap at rest is noisy. A gap is at Γ. It passes over one filled level for every 20 anions, and up to as many empty ones that are spread over fewer than ten atoms. Our DFT code is version 0.2.0, and VASP is version 6.6.1, in our patched build r10. PET-MAD gives forces in two ways, as the gradient of its energy and by a quicker direct prediction, which needn't agree with it. This cell was quenched with the gradient, and the glasses in the method's own check against measurements with the direct forces. The optical permittivity is from r²SCAN in VASP.", "check_against_measurements": {"summary": "Barriers for holes were compared with 18 photoemission values from three groups, mostly of simple oxides on GaN. A change of insulator within one group's values was 0.63 eV off, against 1.03 eV for predicting no change, but among the metal oxides alone it was hardly better than predicting no change. Barriers for electrons failed the same check (1.6 eV off, no better than no change), and oxynitrides, the interface's own dipole and the other properties are unchecked.", "properties": {"barrier for holes": {"bar": "missed, with an error in a change of 0.63 eV, where 0.5 was allowed and predicting no change gives 1.03", "least_change_taken_as_resolved": "0.65 eV"}}, "failed": {"barrier for electrons": "an error in a change of 1.63 eV, against a bar of 0.50 and 1.60 for predicting no change"}}, "known_limit": "Against 12 measured cases on GaN and SiC, ten of this method's conduction edges were within about 0.8 eV, as often high as low. MgO's was about 3 eV too low, and that of an oxide of Al and Ti 1.5 eV too high. So a change in the barrier for electrons between insulators was no better than predicting none. Where our DFT code holds a lanthanide's 4f shell in the core, it uses pslibrary's PAW files with an added f projector. That projector was set by agreement with VASP, so a repeat in VASP isn't wholly independent.", "caveats": ["The learned potential treated Sm as Y. DFT has Sm with its 4f shell in the core, so the edges leave out any 4f levels.", "By our own rule, a cell is partly crystallised if its cations' strongest Bragg peak is over half a perfect crystal's. Glassy ones have 0.15 to 0.4 of it, and some lie between.", "The hybrid's gaps of these glasses can miss those of real films by about 2 eV either way. Silica's is 9.9 eV against a measured 8.9 (Afanas'ev and Stesmans, 2000), and MgO's barriers on GaN are 2.3 eV for holes and 0.1 for electrons, against a measured 1.2 and 2.8 (Supardan and colleagues, 2019)."], "quench_ps": 13.8, "partly_crystallised": false, "density_g_cm3": 4.037, "optical_permittivity_zz": 2.983, "gap_ev": {"r2scan": 4.375, "hse06": 5.447, "dielectric_dependent_pbe0": 7.021, "dielectric_dependent_pbe0_with_vibrations": 6.615}, "cations": {"Al": {"anions_around": 4.405, "median_bond_angstrom": 1.789}, "Sm": {"anions_around": 7.111, "median_bond_angstrom": 2.393}}, "largest_force_left_ev_angstrom": 0.047, "structure_from_learned_potential": {"lattice_angstrom": [[11.18, 0.0, 0.0], [0.0, 11.18, 0.0], [0.0, 0.0, 11.18]], "sites_fractional": [["O", 0.0473, 0.3294, 0.0041], ["Al", 0.6767, 0.3262, 0.5335], ["O", 0.6308, 0.1679, 0.7632], ["O", 0.2119, 0.645, 0.718], ["Al", 0.0041, 0.6912, 0.0178], ["O", 0.0342, 0.3277, 0.7163], ["Sm", 0.919, 0.8816, 0.2248], ["Sm", 0.0415, 0.9522, 0.5291], ["Al", 0.0707, 0.431, 0.3746], ["O", 0.7726, 0.2408, 0.4347], ["O", 0.3698, 0.5069, 0.5944], ["Al", 0.1788, 0.0283, 0.2495], ["O", 0.0095, 0.6111, 0.8738], ["Al", 0.3839, 0.9985, 0.0839], ["O", 0.9048, 0.5765, 0.069], ["Sm", 0.5338, 0.5582, 0.7232], ["Al", 0.2985, 0.8578, 0.4254], ["Al", 0.1663, 0.2464, 0.6717], ["O", 0.4291, 0.9471, 0.4234], ["Al", 0.2888, 0.5245, 0.2891], ["O", 0.2313, 0.7879, 0.295], ["O", 0.9267, 0.8389, 0.978], ["O", 0.5621, 0.6304, 0.2835], ["O", 0.8028, 0.6994, 0.2761], ["O", 0.6416, 0.0479, 0.4104], ["Al", 0.0925, 0.701, 0.3342], ["O", 0.6064, 0.7792, 0.0698], ["O", 0.9088, 0.0566, 0.328], ["Al", 0.658, 0.7563, 0.2522], ["O", 0.1245, 0.1357, 0.5673], ["O", 0.721, 0.9018, 0.22], ["Al", 0.2772, 0.6284, 0.5524], ["O", 0.6649, 0.6892, 0.8215], ["O", 0.9986, 0.8148, 0.3912], ["O", 0.9345, 0.4268, 0.4865], ["O", 0.618, 0.4144, 0.8229], ["O", 0.3534, 0.216, 0.4239], ["Al", 0.604, 0.0108, 0.7627], ["Al", 0.6454, 0.9301, 0.0887], ["O", 0.8544, 0.0251, 0.5566], ["O", 0.8497, 0.2017, 0.1419], ["Al", 0.9171, 0.407, 0.6429], ["Al", 0.5397, 0.3533, 0.9474], ["O", 0.0612, 0.7253, 0.1699], ["Al", 0.1657, 0.6055, 0.8667], ["Al", 0.7789, 0.9199, 0.639], ["Sm", 0.5751, 0.4346, 0.2499], ["O", 0.2622, 0.8857, 0.7948], ["O", 0.3161, 0.8628, 0.0657], ["O", 0.7674, 0.95, 0.7947], ["O", 0.8327, 0.7818, 0.6045], ["Al", 0.7228, 0.2908, 0.8003], ["O", 0.1611, 0.73, 0.9758], ["O", 0.034, 0.8576, 0.7314], ["Al", 0.5307, 0.6669, 0.4375], ["Al", 0.1966, 0.1873, 0.4316], ["O", 0.2015, 0.8032, 0.5493], ["O", 0.8624, 0.2895, 0.8695], ["O", 0.1963, 0.9908, 0.4028], ["O", 0.6123, 0.6142, 0.5608], ["Al", 0.2311, 0.7523, 0.1357], ["Al", 0.1744, 0.7985, 0.7031], ["O", 0.3188, 0.2779, 0.6505], ["Al", 0.3, 0.2146, 0.9231], ["Al", 0.0161, 0.2393, 0.8676], ["O", 0.7432, 0.0313, 0.0187], ["O", 0.7817, 0.4495, 0.2238], ["O", 0.1946, 0.5869, 0.4121], ["O", 0.3218, 0.6166, 0.1573], ["Sm", 0.4762, 0.1183, 0.3157], ["O", 0.2864, 0.2784, 0.0597], ["Sm", 0.804, 0.6262, 0.4965], ["O", 0.4058, 0.4467, 0.3596], ["Al", 0.3797, 0.5587, 0.0198], ["Al", 0.1782, 0.3849, 0.0737], ["O", 0.4324, 0.2746, 0.8606], ["Sm", 0.8633, 0.7083, 0.7832], ["O", 0.7748, 0.3339, 0.6554], ["O", 0.1779, 0.3494, 0.4662], ["O", 0.5283, 0.3077, 0.5788], ["Al", 0.3843, 0.9688, 0.8251], ["O", 0.6267, 0.7942, 0.4113], ["Al", 0.464, 0.2224, 0.7052], ["Al", 0.8764, 0.578, 0.22], ["O", 0.0804, 0.9762, 0.1395], ["Al", 0.5612, 0.7512, 0.9199], ["O", 0.6684, 0.2792, 0.997], ["Al", 0.3601, 0.3615, 0.5089], ["O", 0.9823, 0.077, 0.9001], ["O", 0.1737, 0.1986, 0.829], ["O", 0.3225, 0.0622, 0.2075], ["O", 0.5333, 0.0341, 0.1142], ["Al", 0.9669, 0.1827, 0.2479], ["O", 0.6225, 0.9325, 0.6241], ["O", 0.9881, 0.5714, 0.3306], ["Al", 0.7902, 0.0876, 0.428], ["O", 0.1194, 0.1693, 0.2884], ["O", 0.33, 0.0583, 0.9458], ["O", 0.1701, 0.4412, 0.2242], ["O", 0.6971, 0.4453, 0.4298], ["Sm", 0.8619, 0.3767, 0.0439], ["O", 0.4456, 0.0625, 0.7195], ["O", 0.9662, 0.333, 0.2925], ["Al", 0.8312, 0.373, 0.3671], ["O", 0.6071, 0.2381, 0.2245], ["O", 0.239, 0.4995, 0.9618], ["Al", 0.6955, 0.1701, 0.108], ["O", 0.3889, 0.7184, 0.4764], ["O", 0.4424, 0.6455, 0.9032], ["O", 0.8725, 0.5556, 0.6691], ["Al", 0.5724, 0.9252, 0.4756], ["O", 0.4907, 0.453, 0.0581], ["Sm", 0.1272, 0.939, 0.9413], ["Al", 0.8586, 0.9829, 0.9206], ["O", 0.5253, 0.9053, 0.8685]]}, "structure_after_r2scan": {"lattice_angstrom": [[11.288, 0.055, -0.153], [0.055, 11.42, 0.164], [-0.153, 0.164, 11.03]], "sites_fractional": [["O", 0.0537, 0.3285, 0.9992], ["Al", 0.672, 0.3218, 0.533], ["O", 0.6316, 0.167, 0.7621], ["O", 0.2163, 0.6423, 0.7232], ["Al", 0.0083, 0.697, 0.019], ["O", 0.034, 0.321, 0.7126], ["Sm", 0.9193, 0.8847, 0.2213], ["Sm", 0.0432, 0.9516, 0.5317], ["Al", 0.0646, 0.4337, 0.3756], ["O", 0.7705, 0.2405, 0.4356], ["O", 0.3631, 0.5023, 0.592], ["Al", 0.1767, 0.0305, 0.2483], ["O", 0.0137, 0.606, 0.8838], ["Al", 0.3809, 0.9912, 0.0858], ["O", 0.8911, 0.5992, 0.0649], ["Sm", 0.5208, 0.5642, 0.7238], ["Al", 0.2999, 0.8538, 0.4233], ["Al", 0.1666, 0.2444, 0.6706], ["O", 0.4278, 0.9439, 0.4214], ["Al", 0.2828, 0.5195, 0.2894], ["O", 0.2343, 0.7803, 0.2958], ["O", 0.9286, 0.844, 0.9761], ["O", 0.5635, 0.6351, 0.2843], ["O", 0.7989, 0.701, 0.2782], ["O", 0.6408, 0.0484, 0.4109], ["Al", 0.0942, 0.6992, 0.3331], ["O", 0.6083, 0.7855, 0.0768], ["O", 0.9073, 0.0615, 0.3303], ["Al", 0.6562, 0.7613, 0.2502], ["O", 0.1276, 0.1385, 0.5628], ["O", 0.7199, 0.9054, 0.2236], ["Al", 0.2769, 0.628, 0.5492], ["O", 0.6522, 0.6879, 0.833], ["O", 0.9982, 0.8044, 0.3946], ["O", 0.9293, 0.4337, 0.4903], ["O", 0.6094, 0.4105, 0.8136], ["O", 0.3465, 0.2196, 0.4208], ["Al", 0.6063, 0.0126, 0.7609], ["Al", 0.6436, 0.937, 0.0888], ["O", 0.851, 0.0203, 0.5582], ["O", 0.8581, 0.2103, 0.1366], ["Al", 0.9102, 0.4021, 0.6492], ["Al", 0.5381, 0.3502, 0.9431], ["O", 0.0667, 0.7256, 0.1684], ["Al", 0.1669, 0.6062, 0.8714], ["Al", 0.7779, 0.9172, 0.643], ["Sm", 0.5738, 0.4387, 0.2501], ["O", 0.2815, 0.8792, 0.7896], ["O", 0.3204, 0.8576, 0.068], ["O", 0.7651, 0.9528, 0.7977], ["O", 0.8346, 0.781, 0.6182], ["Al", 0.7193, 0.2888, 0.8046], ["O", 0.1641, 0.7302, 0.9743], ["O", 0.0568, 0.8679, 0.7332], ["Al", 0.5333, 0.672, 0.4367], ["Al", 0.1932, 0.1996, 0.4294], ["O", 0.2077, 0.7914, 0.5475], ["O", 0.8654, 0.2977, 0.864], ["O", 0.1939, 0.9782, 0.3989], ["O", 0.6153, 0.6135, 0.5613], ["Al", 0.235, 0.75, 0.136], ["Al", 0.1888, 0.795, 0.704], ["O", 0.3182, 0.2757, 0.6515], ["Al", 0.3023, 0.2089, 0.925], ["Al", 0.0156, 0.2383, 0.8653], ["O", 0.7462, 0.0361, 0.0233], ["O", 0.7856, 0.4548, 0.225], ["O", 0.1935, 0.584, 0.4102], ["O", 0.322, 0.6116, 0.1594], ["Sm", 0.4736, 0.1253, 0.3098], ["O", 0.2901, 0.2745, 0.0602], ["Sm", 0.8083, 0.6285, 0.4975], ["O", 0.4018, 0.4426, 0.3595], ["Al", 0.3792, 0.5585, 0.0216], ["Al", 0.1836, 0.3806, 0.0716], ["O", 0.4336, 0.2656, 0.8626], ["Sm", 0.847, 0.6949, 0.801], ["O", 0.7703, 0.33, 0.656], ["O", 0.1735, 0.353, 0.466], ["O", 0.5237, 0.3015, 0.5719], ["Al", 0.3917, 0.9703, 0.8243], ["O", 0.6253, 0.7972, 0.411], ["Al", 0.4656, 0.22, 0.705], ["Al", 0.8699, 0.5851, 0.2186], ["O", 0.0811, 0.979, 0.1358], ["Al", 0.5539, 0.7551, 0.9285], ["O", 0.6741, 0.2796, 0.9831], ["Al", 0.3598, 0.3599, 0.5091], ["O", 0.9753, 0.0825, 0.8943], ["O", 0.1733, 0.1924, 0.8308], ["O", 0.317, 0.0596, 0.2022], ["O", 0.5267, 0.029, 0.1138], ["Al", 0.9661, 0.1866, 0.2527], ["O", 0.6223, 0.93, 0.6251], ["O", 0.9897, 0.571, 0.3234], ["Al", 0.7878, 0.0896, 0.4282], ["O", 0.1187, 0.1688, 0.2873], ["O", 0.331, 0.054, 0.9426], ["O", 0.1675, 0.4385, 0.22], ["O", 0.6933, 0.4409, 0.4303], ["Sm", 0.8717, 0.3912, 0.0377], ["O", 0.4494, 0.0635, 0.7166], ["O", 0.9644, 0.3306, 0.3026], ["Al", 0.8292, 0.3743, 0.3714], ["O", 0.614, 0.2384, 0.2123], ["O", 0.2426, 0.4971, 0.9634], ["Al", 0.7083, 0.1777, 0.1028], ["O", 0.3931, 0.7145, 0.4803], ["O", 0.4351, 0.6556, 0.9131], ["O", 0.8667, 0.5458, 0.6825], ["Al", 0.5722, 0.9257, 0.473], ["O", 0.4906, 0.4508, 0.0491], ["Sm", 0.131, 0.9437, 0.9278], ["Al", 0.8582, 0.9872, 0.9223], ["O", 0.532, 0.9088, 0.8729]]}, "run_times": ["r²SCAN and HSE06 on the channel's crystal in our DFT code (8 atoms): 8 s on 16 vCPUs (Intel Xeon).", "melt and quench of the insulator on the channel with PET-MAD, 10 runs (290 atoms): 529 to 1,495 s each on 16 vCPUs (AMD EPYC, Intel Xeon).", "r²SCAN relaxation of the stack in our DFT code, 10 runs (386 atoms): 174 to 609 s each on 16 vCPUs (Intel Xeon).", "melt, quench and vibrations of the glass with PET-MAD, on its energy's gradient, 6 runs (115 atoms): 4,555 to 4,854 s each on 4 vCPUs (AMD EPYC).", "r²SCAN relaxation of the glass in our DFT code, 6 runs (115 atoms): 81 to 290 s each on 16 vCPUs (AMD EPYC, Intel Xeon).", "levels of the glass in our DFT code, once with HSE06 and twice with dielectric-dependent PBE0, 6 runs (115 atoms): 168 to 233 s each on 16 vCPUs (AMD EPYC)."]}